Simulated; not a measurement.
{"series": "Ions by the loss of Cl from MoO2Cl2L (L neutral), in the gas", "what_changes": "the ligand L", "about": "These values are gathered from the members' own records, and the series may have further members that aren't given here. A pair of members is compared in the methods that have both. The methods disagree on it if two put it in opposite orders, each by more than any stated margin, and it's otherwise too close to tell if one is within that margin. Signs are counted likewise. A percentage is null where the mean size is within the margin. Agreement between methods doesn't show that they're right.", "quantities": [{"quantity": "the threshold at 0 K of dissociative attachment, with the electron on what is lost, in eV"}, {"quantity": "the threshold at 0 K of dissociative ionisation, in eV", "methods_and_checks": ["A threshold is the least energy that an electron has to bring for the parts at rest, with no barrier or resonance calculated, and a negative one means that the step gives out energy. Single points in PySCF, in a triple-zeta basis with diffuse functions (quadruple zeta for CCSD(T)), on ωB97X-D3(BJ) structures, with a shared spin–orbit shift and, unless the value is vertical, zero-point energy. A member may never have been made. Each ion has the lowest form that any start reached. Other isomers weren't searched for, and may lie lower. The check that follows covers only the members that are marked as within it. On 16 measured thresholds of dissociative ionisation (of halomethanes, three hydrides and three carbonyls), ωB97M-V is off by a mean of 0.25 eV (2.1%), which passes the limit of 3% that was set beforehand, as do its trends."], "members": [{"member": "e⁻ + MoO2Cl2(AsH3) → MoO2Cl(AsH3)⁺ + Cl + 2 e⁻ (L = AsH3, arsine)", "ωB97M-V": 10.94, "PBE0-D3(BJ)": 10.93, "r²SCAN-D4": 11.02, "B2GP-PLYP-D3(BJ)": 10.88, "CCSD(T)": 10.89}, {"member": "e⁻ + MoO2Cl2(NHMe2) → MoO2Cl(NHMe2)⁺ + Cl + 2 e⁻ (L = NHMe2, dimethylamine)", "ωB97M-V": 10.53, "PBE0-D3(BJ)": 10.49, "r²SCAN-D4": 10.57, "B2GP-PLYP-D3(BJ)": 10.47}, {"member": "e⁻ + MoO2Cl2(NMe3) → MoO2Cl(NMe3)⁺ + Cl + 2 e⁻ (L = NMe3, trimethylamine)", "ωB97M-V": 10.32, "PBE0-D3(BJ)": 10.27, "r²SCAN-D4": 10.34, "B2GP-PLYP-D3(BJ)": 10.25}, {"member": "e⁻ + MoO2Cl2(py) → MoO2Cl(py)⁺ + Cl + 2 e⁻ (L = py, pyridine)", "ωB97M-V": 10.18, "PBE0-D3(BJ)": 10.14, "r²SCAN-D4": 10.23, "B2GP-PLYP-D3(BJ)": 10.13}, {"member": "e⁻ + MoO2Cl2(OH2) → MoO2Cl(OH2)⁺ + Cl + 2 e⁻ (L = OH2, aqua)", "ωB97M-V": 11.3, "PBE0-D3(BJ)": 11.28, "r²SCAN-D4": 11.35, "B2GP-PLYP-D3(BJ)": 11.26, "CCSD(T)": 11.3}, {"member": "e⁻ + MoO2Cl2(OMe2) → MoO2Cl(OMe2)⁺ + Cl + 2 e⁻ (L = OMe2, dimethyl ether)", "ωB97M-V": 10.7, "PBE0-D3(BJ)": 10.67, "r²SCAN-D4": 10.73, "B2GP-PLYP-D3(BJ)": 10.63}, {"member": "e⁻ + MoO2Cl2(thf) → MoO2Cl(thf)⁺ + Cl + 2 e⁻ (L = thf, tetrahydrofuran)", "ωB97M-V": 10.36, "PBE0-D3(BJ)": 10.32, "r²SCAN-D4": 10.36, "B2GP-PLYP-D3(BJ)": 10.29}, {"member": "e⁻ + MoO2Cl2(SMe2) → MoO2Cl(SMe2)⁺ + Cl + 2 e⁻ (L = SMe2, dimethyl sulfide)", "ωB97M-V": 10.61, "PBE0-D3(BJ)": 10.57, "r²SCAN-D4": 10.63, "B2GP-PLYP-D3(BJ)": 10.55}], "agreement": {"margin": 0.05, "all methods": {"on_each_member's_sign": {"agree": 8, "disagree": 0}, "on_each_pair's_order": {"agree": 27, "disagree": 0, "too_close_to_tell": 1}}, "PBE0-D3(BJ) against ωB97M-V": {"on_each_member's_sign": {"agree": 8, "disagree": 0}, "on_each_pair's_order": {"agree": 27, "disagree": 0, "too_close_to_tell": 1}, "mean_difference": -0.0337, "mean_absolute_difference_as_percent_of_the_mean_size": 0.3, "mean_absolute_difference_in_changes_between_members_as_percent_of_their_mean_size": 3.4}, "r²SCAN-D4 against ωB97M-V": {"on_each_member's_sign": {"agree": 8, "disagree": 0}, "on_each_pair's_order": {"agree": 27, "disagree": 0, "too_close_to_tell": 1}, "mean_difference": 0.0363, "mean_absolute_difference_as_percent_of_the_mean_size": 0.3, "mean_absolute_difference_in_changes_between_members_as_percent_of_their_mean_size": 6.7}, "B2GP-PLYP-D3(BJ) against ωB97M-V": {"on_each_member's_sign": {"agree": 8, "disagree": 0}, "on_each_pair's_order": {"agree": 27, "disagree": 0, "too_close_to_tell": 1}, "mean_difference": -0.06, "mean_absolute_difference_as_percent_of_the_mean_size": 0.6, "mean_absolute_difference_in_changes_between_members_as_percent_of_their_mean_size": 2.8}, "CCSD(T) against ωB97M-V": {"on_each_member's_sign": {"agree": 2, "disagree": 0}, "on_each_pair's_order": {"agree": 1, "disagree": 0}, "mean_difference": -0.025, "mean_absolute_difference_as_percent_of_the_mean_size": 0.2, "mean_absolute_difference_in_changes_between_members_as_percent_of_their_mean_size": 13.9}}}, {"quantity": "the threshold at 0 K of dissociative attachment, with the electron on what remains, in eV"}]}